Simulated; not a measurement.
{"formula": "Fe2Rh3Pd", "space_group": "P4/mmm", "property": "orbital make-up of the electronic states", "method": {"name": "r²SCAN, with Löwdin's projections of the states", "program": "our DFT code", "known_error": "In our tests on 61 crystals, our DFT code and VASP agreed within 0.05 eV on a centre and 1 point on a share nine times in ten, but another choice of orbitals often changes a share by 10 to 60% of itself, and typically moves a centre by 0.1 eV, or by 0.3 for an early metal's d and 0.7 for a metal's p."}, "notes": ["Our DFT code projects the states on free atoms' orbitals, made orthogonal by Löwdin's method, and our own script averages over energy, so counts and shares are approximate.", "A shell's centre is the mean energy of the middle 80% of its filled states, over all its element's atoms, and its marks are the means around their 10% and 90% points. Its count includes its share of the bonds, so a formally empty shell has one too.", "Energies are from the Fermi level, and states are counted down to −12 eV. A shell may have gaps between its marks, so its centre is a mean and needn't be a level. Weight in a distant band can pull a mark far out, and the centre too.", "Densities of states are of both spins, and are converged to about 5%, except beside narrow peaks and in dips. Those at the Fermi level are averaged over about 0.1 eV, so beside a steep edge they take in its tail.", "The rest of the states lies in shells that aren't named, such as most elements' outer s, or in no orbital, as between the atoms. Most metals' empty p shells aren't projected on, so their neighbours' counts and shares take in part of that weight.", "The remaining notes are on the crystal's structure and ground state.", "r²SCAN puts the magnetic metals Cr, Fe and Co too low in energy beside many of their compounds, so one that has been made can seem unstable, most of all where that element is among its competing phases.", "r²SCAN can give a metal moments that are too large, or that the real one lacks, and can choose the wrong order."], "caution": "The crystal's structure or ground state is in some doubt; see the notes after the results.", "structure": {"cell": {"a": 2.948, "c": 9.608}, "sites": [["Fe", "2g", 0, 0, 0.1607], ["Rh", "1c", 0.5, 0.5, 0], ["Rh", "2h", 0.5, 0.5, 0.3074], ["Pd", "1b", 0, 0, 0.5]], "relaxed_in": "r²SCAN", "starting_structure": "a calculated one from the Alexandria database"}, "values": {"filled_shells": {"Fe 3d": {"electrons_per_atom": 6.4, "centre_eV": -3.79, "lower_mark_eV": -5.6, "upper_mark_eV": -1.5}, "Rh 4d": {"electrons_per_atom": 8.3, "centre_eV": -2.79, "lower_mark_eV": -5.1, "upper_mark_eV": -0.8}, "Pd 4d": {"electrons_per_atom": 9.3, "centre_eV": -2.58, "lower_mark_eV": -4.5, "upper_mark_eV": -0.6}}, "states_at_the_fermi_level_per_eV_per_atom": 0.45, "mean_states_per_eV_per_atom_in_ranges_from_the_fermi_level": {"−1.5 to 0 eV": 1.14, "−0.3 to 0 eV": 0.57, "0 to 0.3 eV": 0.45, "0 to 1.5 eV": 0.87}, "shares_at_the_fermi_level_percent": {"Rh 4d": 41, "Pd 4d": 21, "Fe 3d": 19, "the rest": 19}, "states_at_the_fermi_level_per_eV_per_atom_of_its_element": {"Fe 3d": 0.25, "Rh 4d": 0.37, "Pd 4d": 0.56}}, "ground_state": {"method": "r²SCAN", "program": "our DFT code", "energy_above_hull_meV_per_atom": 42, "magnetic_order": "ferromagnetic"}, "notes_on_the_results": {"notes": ["Within 1.5 eV of the Fermi level the density of states, per eV and atom and averaged over about 0.1 eV, is highest (1.39) at −1.15 eV. Within 1.5 eV of the Fermi level it is lowest (0.44) at +0.15 eV.", "The remaining notes are on the crystal's structure and ground state.", "The ground state leaves out spin–orbit coupling, which is strong on Rh, and can change or remove the moments, and with them the order and any gap."]}, "run_times": {"this_property": ["Our DFT code, r²SCAN single point with density of states (6 atoms, 576 k-points, 3,388-point k-mesh for the density of states, spin-polarised): 51 s on 16 vCPUs (Intel Xeon)."]}}